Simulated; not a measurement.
{"formula": "Rb2KScF6", "space_group": "I4/m", "property": "large polarons", "method": {"name": "r²SCAN, by Fröhlich's model and Feynman's solution of it, from the band masses, the Born charges and the vibrations at Γ", "program": "dft", "known_error": "In our tests on six simple semiconductors and halides, the electrons' coupling lay within 20% of the value that follows from measurements in five (listed by Devreese, arXiv:cond-mat/0004497) and was half of it in CuCl (whose measured phonon we took from memory), and holes, edges of d or f bands and compounds of Pb, Bi or Po weren't tested."}, "notes": ["Masses are in electron masses, at the polar phonons' energy from each band edge, and α is the Fröhlich coupling. The model leaves out short-range forces, which can trap a carrier whatever its α.", "Here k is in the reciprocal vectors of the cell that is given.", "The remaining notes are on the crystal's structure and ground state.", "The gap of a halide in r²SCAN is typically 25 to 35% too narrow, by our tests."], "caution": "Some of these results are doubtful; see the notes after them.", "structure": {"cell": {"a": 6.298, "c": 9.151}, "sites": [["Rb", "4d", 0, 0.5, 0.25], ["K", "2a", 0, 0, 0], ["Sc", "2b", 0, 0, 0.5], ["F", "4e", 0, 0, 0.2789], ["F", "8h", 0.2239, 0.3379, 0]], "relaxed_in": "r²SCAN", "starting_structure": "a measured one from the Crystallography Open Database"}, "values": {"electron_frohlich_coupling": 5.52, "electron_polaron_binding_meV": null, "electron_polaron_mass_m_e": null, "hole_frohlich_coupling": null, "hole_polaron_binding_meV": null, "hole_polaron_mass_m_e": null, "mean_longitudinal_polar_phonon_meV": 33}, "ground_state": {"method": "r²SCAN", "program": "dft", "energy_above_hull_meV_per_atom": 0, "magnetic_order": "none"}, "notes_on_the_results": {"notes": ["ε∞ is 2.06 and ε₀ is 7.84, and 1/ε∞ − 1/ε₀, as a mean over directions, is 0.356. The longitudinal polar modes that screen most lie between 12 and 67 meV. One mean stands for them only roughly.", "Electrons, at Γ: the conductivity mass is 0.53, and α uses ⟨√m⟩² = 0.53. Summed over the polar modes, α is 5.52, and with a mean phonon of 33 meV the length √(ħ/2mω) is 14.6 Å. The polaron is bound by 204 meV, and its mass is 2.7. The polaron's binding and mass count as no value, since so strongly coupled a carrier may well trap itself and hop, which a large polaron's model doesn't describe.", "Holes, at the zone-boundary point k = (0.5, 0, 0.5): the conductivity mass is 12, and α uses ⟨√m⟩² = 16. Summed over the polar modes, α is 29.71, and with a mean phonon of 34 meV the length √(ħ/2mω) is 2.7 Å. The polaron is bound by 3260 meV, and its mass is 610000. With the band's anisotropy, the coupling is taken to add to the polaron's mass as α = 40.16 would in a round band. By direction and band, the masses run from about 6.8 to 85 or more, so one mass stands for them only roughly. The polaron's binding and mass are unsure, since so strongly coupled a carrier may well trap itself and hop, which a large polaron's model doesn't describe. None of these numbers for the holes counts as a value, since in r²SCAN another valley at a point near k = (0.5, 0.5, 0.01), or a flat stretch of the band, lies within 0.05 eV of their edge, and the model leaves that out.", "The lowest vibration at Γ, at 17 cm⁻¹, is too near zero to tell whether the crystal would distort."]}, "run_times": {"this_property": ["r²SCAN DFPT Γ-point phonons, permittivity and Born charges with their ground state (10 atoms, 4×4×4 k-mesh, further k-points of its own for the field's response): 16 s on 16 vCPUs (AMD EPYC).", "r²SCAN single point with band energies, 4 runs (10 atoms, 4×4×4 k-mesh): from 8 s (bands at 6 k-points) to 11 s (bands at 49 k-points) on 4 vCPUs (AMD EPYC), summing to 37 s.", "r²SCAN single point with band energies (10 atoms, 4×4×4 k-mesh, bands at 189 k-points): 7 s on 16 vCPUs (AMD EPYC).", "Together these used 8.6 vCPU-minutes."]}}